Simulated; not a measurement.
{"material": "amorphous SiO₂/largely crystalline HfO₂ with an oxide layer of Mo, at 10.9×10¹⁴ cations/cm²", "family": "thinner and thicker dipole layers between amorphous silica and largely crystalline hafnia", "design": {"dopant": "Mo", "codopant": null, "share": 50, "cations": 12}, "added_cations_1e14_per_cm2": {"Mo": 10.88}, "method": "Learned potentials made this structure. NEP89 quenched the two films, and PET-MAD relaxed them, and then, with every mass set to 25 u, melted the middle of the stack at 5000 K, held it at 3200 K for 4.5 ps, cooled it to 1400 K in 9 ps and then to 100 K, and relaxed it. r²SCAN at 500 eV (PAW, Γ point, dipole correction) then relaxed it for up to 12 steps, towards 0.12 eV/Å. Atoms tagged 0 stayed where the potentials put them, and those tagged 2 moved as one body. The undoped stacks' and crystalline oxides' values were calculated beforehand in the DFT code, with the same PAW files. A threshold shift is the vacuum step of a blank, which is the same stack with a layer of HfO₂, less this stack's. The blank's layer has as many cations as this one. What HSE06 adds to the blank is taken from a blank with eight. No cell was tested for whether bonds still join the silica to the hafnia.", "check_against_measurements": "At this dose the method failed its check. With La, Al and Y, mean shifts from the blank were 0.37 V off, where predicting no shift gives 0.29, though the three came out in the measured order. From the stack with no layer, which wasn't the check's zero, they were 0.20 V off. The measured values were interpolated or scaled from other doses, and the other elements and quantities are unchecked at this one. No measured shift was compared for Mo.", "limits": "There is no silicon channel, gate metal or fixed charge, and the layer was put at the interface by hand. The potentials have no explicit long-range electrostatics. PET-MAD's energies favour large dipoles more than r²SCAN's do, so it probably exaggerates differences between layers. The slab's free faces can set its gap. The melt's height is fixed by an assumed volume for each oxide, which the added thickness mostly repeats.", "note": "This is one small glass. Its step scatters from glass to glass by 0.6 to 1.2 V, depending on the layer, so only the mean of many is a prediction. A state's shares are as the DFT code divides it among the atoms, and another division would give other shares.", "zero_of_the_shifts": "The blank only adds HfO₂ to HfO₂, which should shift nothing, yet its vacuum step lies 0.41 ± 0.05 V from that of the stack with no layer, for an unknown cause. So the zero of these shifts is unsure by about that much, and those from the blank were mostly more negative than the measured ones.", "threshold_shift_of_all_cells_V": {"mean": -0.455, "standard_error": 0.092, "cells": 126, "mean_from_the_stack_with_no_layer": -0.041}, "r2SCAN": {"vacuum_step_hafnia_less_silica_eV": -1.94, "slab_gap_eV": 2.374, "highest_filled_state_shares": {"O": 0.94, "Si": 0.0, "Hf": 0.05, "Mo": 0.0}, "lowest_empty_state_shares": {"O": 0.37, "Si": 0.01, "Hf": 0.02, "Mo": 0.59}, "threshold_shift_V": -0.19, "largest_force_left_eV_per_angstrom": 1.539, "dopants": {"Mo": {"effective_coordination_number": 3.94, "oxygen_bond_angstrom": 1.787, "share_of_its_oxygens_on_Si": 0.14, "share_of_its_oxygens_on_Hf": 0.32}}, "Si_O_Si_bridges": 45, "oxygens_on_one_Si": 6, "O_O_bonds": 0}, "structure_from_the_learned_potentials": {"cell_angstrom": [10.5, 10.5, 33.0], "elements": "O Si O O O O O O O O O O O Si Si Si O O Si Si O O O O Si Si O Si Si O Si O Si O O O O Si O Si Si O O O Si O O O O O Si O O O O O O O Si O Si O Si O O Si Si Si Si O O O O Hf O O O Hf O O O Hf O O Hf O O Hf Hf O O Hf O O O O Hf O O O O Hf Hf O Hf O Hf Hf O Hf O O O Hf O O Hf O O Hf O O O Hf Hf O Hf O O O O Hf Hf O O Hf O O O O O Hf O O O O Mo O Mo O O O O Mo O O O Mo O O O O O O O O Mo Mo O Mo O O Mo O Mo O Mo O O O O O O O O O O O O Mo Mo O", "tags": "100110001110111100110010000011100110110001111101011010011110000111001100121121222111221122211111122121222221211212221121221121112212211221112221111111111111111111111111111111111111111111111111", "positions_angstrom": [[7.145, 9.444, 18.296], [8.002, 7.991, 6.03], [7.133, 3.147, 7.401], [7.879, 6.571, 9.395], [1.143, 6.021, 10.57], [8.863, 3.274, 5.493], [6.727, 7.056, 5.644], [1.797, 2.548, 8.48], [9.044, 6.142, 11.511], [0.563, 2.575, 15.179], [2.834, 8.057, 9.698], [3.029, 1.208, 6.566], [0.17, 9.724, 11.882], [7.908, 6.84, 12.47], [9.903, 2.938, 11.819], [3.272, 9.78, 14.269], [7.755, 9.486, 5.368], [6.931, 1.698, 5.144], [5.177, 5.592, 11.594], [4.347, 0.366, 11.759], [6.109, 5.636, 7.776], [7.339, 0.576, 7.505], [10.261, 3.194, 10.247], [2.779, 5.827, 8.382], [5.842, 5.8, 6.189], [6.678, 1.872, 8.272], [9.803, 2.257, 7.949], [6.895, 0.259, 5.946], [4.274, 8.791, 9.429], [0.556, 6.749, 13.024], [0.085, 5.76, 11.795], [10.271, 7.116, 8.161], [10.006, 3.238, 6.63], [2.703, 0.619, 11.504], [5.664, 1.387, 11.711], [5.298, 10.439, 5.948], [5.865, 5.098, 10.214], [7.263, 1.547, 11.295], [10.113, 4.796, 7.076], [2.876, 5.554, 6.782], [8.895, 7.682, 8.82], [7.184, 2.032, 9.76], [8.288, 2.64, 12.019], [5.458, 2.593, 14.7], [9.111, 9.4, 11.441], [0.359, 1.73, 12.317], [8.03, 8.326, 7.615], [3.683, 6.069, 11.092], [1.516, 6.285, 6.197], [5.58, 5.378, 15.238], [1.055, 0.543, 11.446], [4.183, 9.732, 8.114], [7.784, 3.493, 15.366], [0.881, 2.665, 5.981], [4.234, 6.1, 6.058], [9.228, 8.746, 9.966], [4.37, 10.435, 13.312], [4.707, 9.706, 10.695], [2.595, 6.45, 9.905], [3.01, 3.944, 6.589], [10.464, 6.344, 6.737], [6.355, 4.455, 5.374], [4.367, 0.51, 7.152], [10.49, 4.295, 12.48], [0.606, 0.757, 9.883], [6.316, 6.282, 9.194], [2.219, 2.569, 6.9], [7.271, 3.165, 5.788], [0.369, 2.178, 9.151], [5.414, 7.637, 9.293], [9.401, 7.14, 5.731], [5.075, 1.674, 8.054], [7.968, 7.196, 24.215], [9.256, 10.018, 27.428], [4.208, 2.105, 24.257], [0.758, 4.127, 17.464], [5.755, 8.554, 26.034], [3.183, 3.618, 21.156], [2.256, 0.777, 25.848], [2.256, 3.303, 26.036], [7.506, 0.812, 27.804], [7.545, 8.293, 22.592], [7.668, 4.459, 23.952], [6.595, 6.572, 18.934], [7.505, 7.436, 26.324], [4.004, 6.062, 27.795], [9.068, 6.073, 22.163], [3.829, 10.349, 21.188], [2.256, 10.02, 27.429], [4.007, 8.87, 27.855], [9.254, 0.772, 25.845], [4.545, 7.237, 22.155], [5.581, 0.717, 21.762], [2.949, 8.542, 21.758], [4.224, 5.574, 18.304], [5.163, 8.617, 20.498], [5.663, 0.277, 23.781], [4.006, 0.812, 27.799], [2.256, 8.553, 26.037], [0.98, 10.326, 23.472], [5.756, 6.029, 25.843], [2.137, 8.725, 23.597], [4.005, 2.187, 26.329], [9.256, 3.298, 26.04], [5.756, 4.771, 27.425], [7.503, 3.622, 27.854], [4.004, 7.438, 26.326], [7.173, 2.198, 21.554], [7.505, 8.87, 27.851], [2.25, 1.561, 23.592], [3.58, 10.32, 23.478], [0.507, 3.619, 27.854], [6.375, 6.488, 21.94], [5.757, 10.021, 27.428], [9.257, 8.549, 26.036], [0.503, 6.06, 27.804], [9.519, 0.494, 23.634], [3.987, 4.737, 24.442], [9.259, 6.022, 25.843], [2.265, 5.393, 23.786], [2.25, 6.026, 25.846], [4.006, 3.621, 27.854], [0.836, 7.285, 24.126], [7.859, 5.844, 20.389], [0.505, 7.432, 26.329], [1.001, 9.991, 20.757], [5.546, 3.795, 23.836], [8.124, 1.671, 17.301], [0.506, 8.869, 27.856], [7.505, 6.063, 27.796], [1.506, 6.583, 18.338], [2.255, 4.77, 27.427], [7.504, 2.185, 26.33], [7.617, 10.066, 23.82], [8.944, 1.691, 22.254], [0.506, 2.184, 26.328], [5.756, 3.304, 26.034], [7.728, 1.008, 19.951], [3.642, 7.338, 24.062], [0.389, 2.012, 24.3], [5.758, 0.778, 25.847], [9.256, 4.769, 27.428], [0.503, 0.81, 27.8], [6.789, 2.075, 23.765], [3.91, 3.027, 19.27], [10.199, 1.746, 19.147], [6.766, 1.762, 15.997], [4.673, 8.468, 17.838], [8.943, 0.754, 18.661], [8.113, 0.174, 11.384], [5.636, 8.797, 23.032], [4.986, 4.487, 12.735], [0.116, 4.774, 23.991], [10.179, 8.896, 20.635], [1.82, 0.038, 14.372], [8.091, 6.141, 13.919], [0.422, 7.379, 20.709], [6.073, 8.277, 18.929], [5.155, 3.486, 21.951], [2.039, 9.265, 17.809], [3.926, 0.161, 19.185], [7.911, 6.04, 16.712], [3.02, 2.772, 13.624], [8.057, 8.04, 20.614], [2.913, 5.456, 14.202], [5.469, 0.99, 16.86], [0.693, 5.176, 18.806], [4.401, 3.971, 17.804], [6.081, 3.659, 17.451], [9.041, 5.554, 23.843], [6.314, 6.702, 12.088], [3.266, 5.657, 21.964], [4.18, 3.756, 14.333], [1.616, 4.334, 20.171], [1.109, 1.111, 15.776], [7.526, 3.938, 20.773], [7.328, 5.224, 15.364], [3.878, 9.594, 15.723], [8.371, 8.39, 12.476], [9.62, 9.534, 18.928], [9.44, 9.256, 22.358], [2.976, 8.298, 13.611], [3.553, 3.761, 16.14], [9.425, 5.539, 19.258], [2.605, 1.196, 16.866], [2.164, 3.526, 22.944], [10.331, 0.365, 16.653], [1.351, 7.238, 15.714], [2.822, 1.555, 21.565], [3.468, 10.064, 17.538], [1.948, 6.896, 14.197], [7.346, 0.635, 14.897]]}, "structure_after_r2SCAN": {"cell_angstrom": [10.5, 10.5, 33.0], "elements": "O Si O O O O O O O O O O O Si Si Si O O Si Si O O O O Si Si O Si Si O Si O Si O O O O Si O Si Si O O O Si O O O O O Si O O O O O O O Si O Si O Si O O Si Si Si Si O O O O Hf O O O Hf O O O Hf O O Hf O O Hf Hf O O Hf O O O O Hf O O O O Hf Hf O Hf O Hf Hf O Hf O O O Hf O O Hf O O Hf O O O Hf Hf O Hf O O O O Hf Hf O O Hf O O O O O Hf O O O O Mo O Mo O O O O Mo O O O Mo O O O O O O O O Mo Mo O Mo O O Mo O Mo O Mo O O O O O O O O O O O O Mo Mo O", "tags": "100110001110111100110010000011100110110001111101011010011110000111001100121121222111221122211111122121222221211212221121221121112212211221112221111111111111111111111111111111111111111111111111", "positions_angstrom": [[8.382, 10.115, 18.636], [8.002, 7.991, 6.03], [7.133, 3.147, 7.401], [7.899, 6.571, 9.42], [1.224, 5.985, 10.602], [8.863, 3.274, 5.493], [6.727, 7.056, 5.644], [1.797, 2.548, 8.48], [9.192, 6.247, 11.555], [1.307, 2.946, 15.66], [2.852, 8.056, 9.691], [3.029, 1.208, 6.566], [0.212, 9.727, 11.891], [8.012, 6.891, 12.5], [9.904, 2.936, 11.834], [3.582, 9.764, 14.682], [7.755, 9.486, 5.368], [6.931, 1.698, 5.144], [5.261, 5.609, 11.589], [4.372, 0.257, 11.886], [6.109, 5.636, 7.776], [7.339, 0.576, 7.505], [10.254, 3.176, 10.259], [2.779, 5.827, 8.382], [5.842, 5.8, 6.189], [6.678, 1.872, 8.272], [9.803, 2.257, 7.949], [6.895, 0.259, 5.946], [4.286, 8.798, 9.433], [0.817, 6.678, 13.099], [0.202, 5.768, 11.861], [10.271, 7.116, 8.161], [10.006, 3.238, 6.63], [2.738, 0.597, 11.664], [5.695, 1.288, 11.838], [5.298, 10.439, 5.948], [5.913, 5.11, 10.203], [7.26, 1.538, 11.322], [10.113, 4.796, 7.076], [2.876, 5.554, 6.782], [8.895, 7.682, 8.82], [7.107, 2.023, 9.79], [8.285, 2.65, 12.032], [5.981, 2.691, 14.672], [9.155, 9.429, 11.423], [0.375, 1.74, 12.356], [8.03, 8.326, 7.615], [3.771, 6.112, 11.091], [1.516, 6.285, 6.197], [5.853, 5.502, 15.033], [1.098, 0.557, 11.493], [4.183, 9.732, 8.114], [8.308, 3.68, 15.314], [0.881, 2.665, 5.981], [4.234, 6.1, 6.058], [9.243, 8.768, 9.948], [4.436, 10.135, 13.375], [4.697, 9.692, 10.715], [2.649, 6.448, 9.915], [3.01, 3.944, 6.589], [10.464, 6.344, 6.737], [6.355, 4.455, 5.374], [4.367, 0.51, 7.152], [10.503, 4.29, 12.5], [0.678, 0.779, 9.922], [6.337, 6.296, 9.184], [2.219, 2.569, 6.9], [7.271, 3.165, 5.788], [0.376, 2.175, 9.158], [5.441, 7.656, 9.287], [9.401, 7.14, 5.731], [5.075, 1.674, 8.054], [9.324, 7.999, 24.607], [10.626, 10.783, 27.81], [5.58, 2.899, 24.641], [2.81, 4.708, 18.197], [7.126, 9.32, 26.416], [4.513, 4.423, 21.566], [3.626, 1.542, 26.23], [3.627, 4.068, 26.418], [8.876, 1.576, 28.186], [8.9, 9.055, 22.934], [9.063, 5.272, 24.321], [7.784, 7.23, 19.306], [8.875, 8.201, 26.706], [5.374, 6.827, 28.178], [10.396, 6.973, 22.521], [5.021, 11.123, 21.481], [3.626, 10.785, 27.811], [5.377, 9.635, 28.238], [10.624, 1.537, 26.227], [5.901, 8.035, 22.559], [6.81, 1.491, 22.109], [4.256, 9.327, 22.211], [5.058, 6.178, 17.792], [6.379, 9.377, 20.824], [7.003, 1.068, 24.107], [5.376, 1.577, 28.181], [3.626, 9.318, 26.419], [2.311, 11.116, 23.802], [7.127, 6.794, 26.225], [3.509, 9.551, 24.06], [5.376, 2.952, 26.711], [10.626, 4.063, 26.422], [7.126, 5.536, 27.807], [8.873, 4.387, 28.236], [5.374, 8.203, 26.708], [8.426, 3.022, 21.887], [8.875, 9.635, 28.233], [3.611, 2.358, 23.986], [4.923, 11.111, 23.92], [1.877, 4.384, 28.236], [7.697, 7.246, 22.349], [7.127, 10.786, 27.81], [10.628, 9.314, 26.418], [1.873, 6.825, 28.186], [10.85, 1.317, 23.947], [5.36, 5.523, 24.84], [10.629, 6.786, 26.225], [3.642, 6.191, 24.183], [3.62, 6.791, 26.228], [5.377, 4.386, 28.236], [2.183, 8.102, 24.534], [9.235, 6.661, 20.715], [1.876, 8.198, 26.712], [2.567, 10.849, 21.018], [6.915, 4.599, 24.222], [8.71, 2.1, 17.367], [1.877, 9.634, 28.238], [8.875, 6.828, 28.178], [2.909, 7.311, 18.942], [3.626, 5.535, 27.809], [8.875, 2.95, 26.712], [8.986, 10.852, 24.149], [10.223, 2.386, 22.48], [1.876, 2.949, 26.71], [7.126, 4.069, 26.416], [8.67, 1.983, 20.133], [5.01, 8.12, 24.466], [1.723, 2.799, 24.662], [7.129, 1.543, 26.229], [10.626, 5.534, 27.81], [1.874, 1.574, 28.182], [8.141, 2.868, 24.092], [4.919, 3.999, 19.558], [10.91, 2.862, 18.877], [7.372, 2.044, 16.02], [5.886, 9.132, 18.202], [9.779, 1.611, 18.782], [8.183, 0.214, 11.337], [7.012, 9.583, 23.382], [5.063, 4.442, 12.667], [1.475, 5.597, 24.325], [11.609, 9.921, 20.94], [2.251, 0.218, 14.82], [8.299, 6.268, 13.968], [1.587, 8.303, 20.856], [7.315, 8.955, 19.299], [6.48, 4.261, 22.33], [3.096, 9.719, 18.372], [4.974, 0.785, 19.444], [8.025, 6.348, 16.714], [3.418, 2.588, 13.842], [9.19, 8.8, 20.918], [3.092, 5.339, 14.26], [6.094, 1.29, 16.966], [2.098, 5.887, 19.344], [4.93, 4.513, 17.767], [6.541, 4.041, 17.18], [10.41, 6.393, 24.201], [6.428, 6.668, 12.125], [4.648, 6.437, 22.355], [4.558, 3.718, 14.364], [2.75, 5.25, 20.926], [1.808, 1.434, 16.185], [8.878, 4.787, 21.233], [7.558, 5.354, 15.425], [4.46, 9.831, 16.018], [8.386, 8.459, 12.468], [10.738, 10.641, 19.49], [10.797, 10.092, 22.615], [2.991, 8.245, 14.443], [4.117, 3.871, 16.164], [10.737, 6.176, 19.488], [3.329, 1.502, 17.205], [3.548, 4.317, 23.383], [10.968, 0.743, 17.046], [1.219, 6.514, 15.981], [4.148, 2.368, 21.956], [4.469, 10.494, 17.855], [2.016, 6.68, 14.494], [7.981, 0.828, 15.033]]}, "run_times": ["melt and quench of 2 cells with the learned potential PET-MAD, 64 runs (192 atoms): 2,609 to 7,186 s each on 4 vCPUs (AMD EPYC, Intel Xeon).", "r²SCAN relaxation, 127 runs (192 atoms): 134 to 1,825 s each on 16 vCPUs (AMD EPYC, Intel Xeon).", "HSE06 single point, 4 runs (192 atoms): 673 to 874 s each on 16 vCPUs (AMD EPYC)."]}